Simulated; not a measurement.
{"material": "amorphous La₂Si₂O₇", "defect": "Ca in place of La", "method": "These results are calculated by density functional theory, in the hybrid HSE06 unless a key names another functional. The film is modelled by 6 periodic cells, with no surface, which were chosen from 8 for a low energy, a wide gap and few dangling bonds. First the learned potential PET-MAD-S 1.6 quenched them from the melt at about 70 K/ps, with springs to keep hot anions from pairing. r²SCAN then aged each by keeping whichever of over 100 local disturbances lowered it, and r²SCAN+rVV10 relaxed it to zero stress. Plain r²SCAN then relaxed its atoms once more. Each site is a random La atom of a cell. The film only relaxes about the defect, and isn't melted or annealed with it, so an impurity that was there during growth may be bonded otherwise. Our plane-wave PAW DFT code relaxed each charge at fixed volume and spin, first in r²SCAN (500 eV) from distorted starts and from the neighbouring charges' structures, and then in HSE06 (450 eV) from the best of those, at Γ. Spin–orbit coupling and zero-point motion are left out. Charged cells have Kumagai and Oba's correction, and vertical levels that of Gake et al., both in our own code, with the film's dielectric constants from perturbation theory in r²SCAN, at Γ in one to three of its cells.", "known_error": "In our tests, mostly on vacancies, H and main-group guests in oxides and nitrides, a site's thermodynamic level in HSE06 moved by 0.05 eV in VASP at the same structures (root mean square), by 0.2 in a cell four times as large, and by 0.2 with 60% more starts, which moved a mean of six sites by 0.1. Most hardly moved, and a few by 1 eV or more. Those starts moved HSE06's vertical levels by 0.4 eV, and formation energies in both HSE06 and r²SCAN by 0.2, apart from two sites in Si₃N₄. Where we compared them, HSE06's gaps of such cells lay from about 1.5 eV under measured ones (SiO₂ and AlN) to about 1 over (Nb₂O₅), so whether a level near an edge is in a real film's gap isn't settled.", "check_against_measurements": "In HSE06, eleven vertical levels in amorphous oxides were 0.9 eV from measured absorption, photoemission and detrapping energies (root mean square), which misses our bar of 0.6, though an absorption also has the attraction that these leave out. The error in a change was 1.2 eV, against 2.1 for predicting none. HSE06's thermodynamic levels in two silicate glasses failed against redox potentials in melts: under 80% of pairs were in order, and changes were worse than predicting none. A melt compensates each charge and these cells don't, and the errors follow the defect's charge, by about 1 eV for each unit.", "definitions": "A level is the Fermi level at which two relaxed charges are equal in energy, whatever barrier lies between them. A vertical level keeps the atoms of its first charge, and has no attraction between electron and hole. Each method's edges are its own highest filled and lowest empty levels of the same cell with nothing added. They can be tail states, and they and the film's own traps can lie on the miscoordinated atoms that a fast quench leaves. U is the level at which a charge gains an electron less that at which it loses one. It is given only at sites where every carrier is on or beside the defect, and the spin on the Ca changes in both steps with no bond between anions made or broken, so its mean needn't be the difference of the mean levels. A carrier counts as spread if under about half of it lies in a sphere of 15 atoms' volume. So small a cell can't hold a shallow, hydrogen-like state. A state with no unpaired electron is spin-restricted. Each method has its own state of each charge, which is the lowest that it found, except that one with a spread carrier has to be 0.7 eV lower to count, and one with a carrier trapped elsewhere 0.5 eV. Charges that weren't tried can be lower, as the film itself can trap further carriers. A bond is any contact within 0.45 Å of the covalent radii's sum that no third atom bridges at over 80°. Formation energies have the Fermi level at the method's own valence edge, and exchange atoms with fcc Ca and double hcp La. They leave out what the glass itself gained, where undoing the defect shows a gain. If the Ca held all the change, its formal valence would be the charge plus 3. An atom's spin or share is that in its Voronoi cell.", "charges_tried": ["0", "−1"], "site": "1 of 6", "place_angstrom": [0.55, 9.43, 4.1], "bonds_of_the_La_that_was_there_in_r2scan": "O at 2.39, O at 2.41, O at 2.43, O at 2.44, O at 2.45, O at 2.53, O at 2.65, O at 3.03 Å", "the_host_cells_atoms_by_number_of_bonds_in_r2scan": {"La": {"6": 1, "7": 9, "8": 8, "9": 2}, "O": {"2": 4, "3": 41, "4": 25}, "Si": {"4": 20}}, "structure_before_relaxing_made_from_the_r2scan_host": {"lattice_angstrom": [[11.653, -0.298, -0.091], [-0.302, 11.568, 0.179], [-0.093, 0.178, 11.72]], "positions_angstrom": {"La1": [3.05, 7.36, 1.51], "La2": [6.47, 0.7, 4.07], "La3": [3.47, 11.09, 6.94], "La4": [6.36, 5.7, 11.92], "La5": [8.95, 8.42, 9.09], "La6": [4.01, 3.7, 6.88], "La7": [3.03, 3.12, 10.58], "La8": [7.84, 4.84, 3.77], "La9": [9.63, 1.43, 6.59], "La10": [5.71, 7.01, 6.27], "La11": [9.17, 8.69, 0.76], "La12": [8.57, 8.97, 4.64], "La13": [1.83, 1.69, 4.44], "La14": [5.5, 8.92, 10.52], "La15": [0.8, 5.25, 5.15], "La16": [1.0, 9.19, 10.08], "La17": [8.25, 2.03, 0.75], "La18": [9.4, 4.16, 9.6], "La19": [11.39, 0.55, 10.9], "O20": [3.84, 5.47, 2.42], "O21": [8.76, 4.33, 6.16], "O22": [4.44, 1.96, 8.68], "O23": [2.73, 4.1, 4.5], "O24": [10.22, 10.45, 3.8], "O25": [8.05, 2.73, 8.0], "O26": [0.82, 5.03, 11.79], "O27": [10.61, 6.12, 10.33], "O28": [3.31, 9.56, 11.32], "O29": [4.71, 10.83, 9.09], "O30": [1.0, 10.98, 5.93], "O31": [3.72, 4.87, 9.14], "O32": [5.69, 11.17, 6.44], "O33": [7.97, -0.02, 8.05], "O34": [0.23, 3.85, 2.39], "O35": [10.78, 2.97, 7.98], "O36": [6.52, 0.99, 10.16], "O37": [7.56, 9.22, 2.39], "O38": [1.23, 7.6, 6.42], "O39": [7.45, 6.61, 2.19], "O40": [8.63, 6.14, 8.18], "O41": [8.06, 11.12, 5.7], "O42": [10.46, 9.49, 10.63], "O43": [6.14, 7.95, 4.11], "O44": [10.28, 7.98, 2.83], "O45": [1.17, 2.32, 9.37], "O46": [5.41, 7.98, 1.34], "O47": [3.39, 6.13, 6.46], "O48": [8.51, 0.49, 2.81], "O49": [10.4, 10.99, 7.6], "O50": [1.55, 3.96, 7.16], "O51": [1.65, 11.4, 3.25], "O52": [1.45, 2.31, 0.5], "O53": [10.66, 6.03, 1.2], "O54": [1.34, 11.13, 11.65], "O55": [3.66, 11.09, 1.59], "O56": [4.09, 11.18, 4.22], "O57": [7.81, 4.11, 11.17], "O58": [0.66, 1.55, 6.87], "O59": [7.17, 2.53, 5.49], "O60": [6.12, 1.41, 1.72], "O61": [10.69, 6.03, 6.61], "O62": [3.95, 0.71, 10.83], "O63": [10.16, -0.5, 1.01], "O64": [0.85, 6.93, 3.27], "O65": [4.82, 3.41, 0.33], "O66": [7.3, 9.07, 7.2], "O67": [8.18, 6.73, 5.61], "O68": [11.04, 1.25, 2.76], "O69": [9.22, 3.16, 2.77], "O70": [10.53, 2.89, 11.73], "O71": [5.28, 4.91, 4.62], "O72": [1.35, 10.97, 8.48], "O73": [6.67, 3.88, 2.0], "O74": [4.08, 6.75, 11.0], "O75": [11.21, 8.07, 8.29], "O76": [10.62, 8.46, 5.73], "O77": [5.19, 7.18, 8.74], "O78": [3.65, 8.7, 6.68], "O79": [7.6, 7.63, 10.94], "O80": [2.58, 7.3, 8.74], "O81": [3.49, 1.66, 5.88], "O82": [9.09, 1.1, 10.24], "O83": [4.41, 2.93, 3.01], "O84": [7.55, 10.25, 10.46], "O85": [6.26, 4.59, 7.09], "O86": [11.2, 2.86, 4.73], "O87": [2.76, 9.1, 3.09], "O88": [10.27, 5.47, 3.82], "O89": [0.98, 7.61, 11.83], "Si90": [9.04, 5.86, 6.67], "Si91": [5.41, 2.85, 1.72], "Si92": [0.38, 3.47, 0.78], "Si93": [0.31, 11.45, 7.35], "Si94": [5.01, 0.74, 9.56], "Si95": [6.53, 7.95, 2.53], "Si96": [10.01, -0.03, 2.56], "Si97": [7.11, 10.66, 6.96], "Si98": [7.39, 3.51, 6.77], "Si99": [7.89, 0.19, 9.69], "Si100": [11.33, 7.54, 6.81], "Si101": [3.9, 6.44, 9.42], "Si102": [0.68, 2.85, 7.93], "Si103": [2.75, 7.46, 7.09], "Si104": [-0.1, 6.41, 11.7], "Si105": [10.93, 6.48, 2.76], "Si106": [3.11, 10.69, 3.06], "Si107": [4.08, 4.46, 3.64], "Si108": [2.93, 11.05, 11.85], "Si109": [10.71, 2.8, 3.18], "Ca110": [0.55, 9.43, 4.1]}}, "gap_in_hse06_ev": 6.17, "gap_in_r2scan_ev": 4.92, "levels": [{"charges": "0/−1", "above_valence_edge_in_hse06_ev": 1.03, "below_conduction_edge_in_hse06_ev": 5.14, "above_valence_edge_in_r2scan_ev": 0.38, "notes_on_hse06": ["Here a carrier lies mainly on the film's atoms beyond the defect's first neighbours at charge 0, in a trap that the film has anyway or that the defect made."]}], "states_in_hse06": [{"charge": "0", "unpaired_electrons": 1, "carriers": "some trapped elsewhere in the film", "lowest_of_the_charges_tried_at_fermi_levels": "below 1.03 eV", "formation_energy_in_r2scan_ev": 3.61, "bonds_of_the_added_Ca": "O at 2.30, O at 2.30, O at 2.38, O at 2.40, O at 2.42, O at 2.46, O at 2.77 Å", "atoms_with_most_spin": [{"atom": "O81", "spin": 0.84, "from_the_added_atom_angstrom": 5.0, "bonds": "La at 2.43, La at 2.45, La at 2.50 Å"}, {"atom": "O56", "spin": 0.11, "from_the_added_atom_angstrom": 3.9, "bonds": "Si at 1.63, La at 2.44, La at 2.72, La at 3.10 Å"}], "other_minima": [{"uncorrected_energy_over_this_in_hse06_ev": 0.44, "unpaired_electrons": 1}, {"uncorrected_energy_over_this_in_hse06_ev": 0.67, "unpaired_electrons": 1, "carriers": "on or beside the defect"}], "unpaired_electrons_tried_in_either_method": [1], "starts": {"HSE06": 3, "r²SCAN": 9}, "largest_force_ev_per_angstrom": 0.027, "relaxed_positions_of_atoms_that_moved_over_0.15_angstrom": {"La3": [3.46, 10.87, 6.87], "La13": [1.7, 1.62, 4.36], "O20": [3.73, 5.53, 2.55], "O32": [5.69, 10.99, 6.36], "O38": [1.28, 7.44, 6.54], "O47": [3.5, 6.06, 6.55], "O49": [10.48, 11.09, 7.51], "O51": [1.5, 11.48, 3.14], "O56": [3.9, 11.38, 4.24], "O58": [0.85, 1.58, 6.86], "O72": [1.4, 10.87, 8.37], "O76": [10.79, 8.43, 5.64], "O81": [3.68, 1.57, 5.77], "Si106": [2.96, 10.76, 3.06]}}, {"charge": "−1", "unpaired_electrons": 0, "lowest_of_the_charges_tried_at_fermi_levels": "above 1.03 eV", "formation_energy_in_r2scan_ev": 3.99, "correction_included_in_hse06_ev": 0.26, "bonds_of_the_added_Ca": "O at 2.29, O at 2.31, O at 2.37, O at 2.38, O at 2.38, O at 2.47 Å", "unpaired_electrons_tried_in_either_method": [0], "starts": {"HSE06": 1, "r²SCAN": 7}, "largest_force_ev_per_angstrom": 0.02, "relaxed_positions_of_atoms_that_moved_over_0.15_angstrom": {"O38": [1.28, 7.45, 6.51], "O76": [10.78, 8.43, 5.63], "O87": [2.62, 9.13, 3.14], "Ca110": [0.48, 9.61, 4.07]}}]}